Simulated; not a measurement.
{"formula": "LiLa2SbO6", "space_group": "P2_1/c", "property": "elastic stiffness", "method": {"name": "r²SCAN, from the stresses under strains of about 1% with the atoms relaxed, at 0 K", "program": "dft", "known_error": "In our tests of r²SCAN on semiconductors and insulators without moments, the bulk modulus was typically 6% from the measured one (167 crystals), and the shear modulus 4%, mostly too high (57)."}, "notes": ["The constants are the independent ones, in Voigt's notation, with x along a and y in the plane of a and b.", "The first three moduli are a polycrystal's, as Hill's means of Reuss's and Voigt's bounds, and they give the sound speeds and the Debye temperature. The hydrostatic bulk modulus is a single crystal's, in the limit of zero pressure. The minimum conductivity is Cahill's estimate of what vibrations alone would carry in the same solid fully disordered, at high temperature, and isn't the crystal's.", "An elastically stable crystal can still have unstable vibrations.", "The values leave out spin–orbit coupling.", "The remaining notes are on the crystal's structure and ground state.", "The gap in r²SCAN is typically 20 to 30% too narrow, by our tests."], "values": {"bulk_modulus_GPa": 97.7, "shear_modulus_GPa": 57.6, "young_modulus_GPa": 144, "poisson_ratio": 0.25, "elastically_stable": true, "elastic_constants_GPa": {"C11": 204, "C12": 60.3, "C13": 75.2, "C22": 127, "C23": 65.4, "C33": 167, "C44": 79.6, "C55": 68.8, "C66": 50.6, "C15": 2.6, "C25": -5.8, "C35": -0.2, "C46": 4.0}, "density_g_per_cm3": 6.48, "hydrostatic_bulk_modulus_GPa": 95.4, "bulk_modulus_bounds_GPa": [95.4, 100.0], "shear_modulus_bounds_GPa": [55.6, 59.6], "universal_anisotropy_index": 0.41, "bulk_over_shear_modulus": 1.7, "young_moduli_along_x_y_z_GPa": [160, 95.0, 123], "linear_compressibilities_along_x_y_z_per_TPa": [2.26, 5.35, 2.87], "longitudinal_sound_speed_km_per_s": 5.19, "transverse_sound_speed_km_per_s": 2.98, "mean_sound_speed_km_per_s": 3.31, "debye_temperature_K": 421, "minimum_lattice_thermal_conductivity_W_per_m_K": 1.1}, "structure": {"cell": {"a": 5.625, "b": 5.734, "c": 9.744, "beta": 125.01}, "sites": [["Li", "2a", 0, 0, 0], ["La", "4e", 0.2383, 0.0452, 0.749], ["Sb", "2d", 0.5, 0, 0.5], ["O", "4e", 0.1725, 0.1969, 0.4549], ["O", "4e", 0.2566, 0.718, 0.4507], ["O", "4e", 0.349, 0.0264, 0.2598]], "relaxed_in": "r²SCAN", "starting_structure": "a measured one from the Crystallography Open Database"}, "ground_state": {"method": "r²SCAN", "program": "dft", "energy_above_hull_meV_per_atom": 0, "magnetic_order": "none"}, "run_times": {"this_property": ["r²SCAN relaxation in a fixed cell for the elastic constants, 9 runs (20 atoms, 72 k-points): from 11 s (1 step) to 25 s (5 steps) on 16 vCPUs, summing to 2.7 min."]}}